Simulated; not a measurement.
{"formula": "LaTeF", "space_group": "P-6m2", "property": "refractive index and optical absorption", "method": {"name": "r²SCAN by independent particles, moved to HSE06's gap, without excitons, local fields, phonons or spin–orbit coupling", "program": "dft", "known_error": "In our tests on 54 crystals with direct gaps over 1.2 eV, it missed the refractive index measured below the gap by 3% on average, while Abbe numbers were about a quarter too high, and absorption near the edge was often only half the measured."}, "notes": ["If p, d or f levels of Te form a band edge, spin–orbit coupling mixes them, which can shrink the spread between polarisations. r²SCAN misplaces the f levels of La, so the transitions from or to them are unreliable.", "The onsets share the error of HSE06's gap. In our tests on 150 semiconductors to which it gave 1 to 4 eV, HSE06 missed the measured gap by 0.3 eV on average, and was up to about 1 eV too narrow in ionic ones.", "The remaining notes are on the crystal's structure and ground state.", "With spin–orbit coupling a gap in r²SCAN is usually too narrow, so it needn't be nearer the real one than the gap without."], "caution": "Some of these results are doubtful; see the notes after them.", "values": {"refractive_index_at_long_wavelengths": 2.62, "electronic_permittivity": 6.87, "refractive_index_at_589_nm": 2.87, "refractive_index_at_589_nm_by_polarisation": {"across c": 2.76, "along c": 3.1}, "birefringence_at_long_wavelengths": 0.178, "birefringence_at_589_nm": 0.341, "abbe_number": null, "onset_of_direct_absorption_at_1_per_μm_eV": 1.45, "onset_above_band_gap_eV": 0.06, "onset_of_direct_absorption_at_10_per_μm_eV": 2.73, "direct_absorption_at_589_nm_per_μm": 3.6, "efficiency_of_an_ideal_solar_cell_0.5_μm_thick_by_direct_absorption_percent": 29.4}, "structure": {"cell": {"a": 4.307, "c": 4.554}, "sites": [["La", "1a", 0, 0, 0], ["Te", "1d", "1/3", "2/3", 0.5], ["F", "1e", "2/3", "1/3", 0]], "relaxed_in": "r²SCAN", "starting_structure": "a calculated one from the Alexandria database"}, "ground_state": {"method": "r²SCAN", "program": "dft", "energy_above_hull_meV_per_atom": 0, "magnetic_order": "none"}, "notes_on_the_results": {"notes": ["Every transition is moved up by 0.33 eV, which makes the least direct gap 1.39 eV, as in HSE06. That is also its band gap.", "The transition across r²SCAN's least direct gap, at Γ, is allowed: its Kane energy 2|p|²/m is 1.55 eV, as a mean over polarisations (2.3 across c and 0.00 along c). That is summed over the 2 transitions within about 0.03 eV of the lowest.", "Some polarisation reaches 1 per μm at 1.42 eV, and at 1.97 eV all of them do, a spread of 0.55 eV. By axis, it is first reached at 1.42 eV across c and 1.97 eV along c.", "Up to 8 eV, the mean ε₂, smoothed by 0.1 eV, has peaks of 9.0 at 4.3 eV and 11 at 6.2 eV.", "Light of 589 nm lies above the direct gap, so the index there is the real part of a complex one, which we haven't tested and which can change fast with the wavelength. The mean index rises by 0.1661 from 656 to 486 nm, for an Abbe number of 11.3, which doesn't count, since the crystal absorbs at or near those wavelengths.", "Sunlight (AM1.5G) offers 33.3 mA/cm² above the band gap of 1.39 eV, of which a film 500 nm thick on a mirror, with no reflection at its front, absorbs 29.3. With only the radiative loss of a perfect absorber with that gap, a film's efficiency would be 29.4%.", "Spin–orbit coupling, which is left out, narrows the least direct gap by 0.30 eV, and may move the onsets by as much. The absorption at 589 nm could then be much stronger.", "The remaining notes are on the crystal's structure and ground state.", "At its size, the gap in r²SCAN is typically 20 to 40% too narrow, by our tests, and can be under half the real one."]}, "run_times": {"this_property": ["HSE06 single point (3 atoms, 294 k-points): 10 s on 16 vCPUs (AMD EPYC).", "r²SCAN single point with independent-particle optics (3 atoms, 294 k-points, 44 bands, k·p interpolation between the k-points): 19 s on 4 vCPUs (AMD EPYC).", "r²SCAN single point with independent-particle optics (3 atoms, 294 k-points, 1 k-point for the optics, 18 empty bands): 7 s on 4 vCPUs (AMD EPYC).", "Together these used 4.4 vCPU-minutes."]}}